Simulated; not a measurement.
{"molecule": "MnOCl2", "what": "The cross section and rate for the ionisation of dichlorooxomanganese by electrons, with its polarisability, in the gas", "formula": "Cl2MnO", "about": "Each species is calculated as one molecule in vacuum, in its lowest form found. Molecules are chosen to fill series, and some have never been made.", "series": ["The ions of MOCl2, in the gas", "The ions of Mn(O)X2, in the gas", "The ions of MnOClₙ, in the gas"], "method": {"structure": "The lowest form found of the neutral, a quartet, from starts that the learned potential OrbMol-v2 proposed. It was relaxed in ωB97X-D3(BJ), in PySCF.", "cross_section": "The binary-encounter-Bethe (BEB) model of Kim and Rudd (Phys. Rev. A 50, 3954), a formula with no fitted constant, on the binding and kinetic energies of Hartree–Fock orbitals from PySCF 2.15.1. Those are in def2-TZVP. The level with the largest share (76%) of the orbital that ωB97X-D3(BJ)'s ion lacks is moved to ωB97M-V's vertical ionisation energy, as is any that lies above that, and the others keep Hartree–Fock's energies, which are often too deep. The rates depend strongly on those levels, so they're rougher than the peak. It's the total over all the ions that a collision gives, but leaves out excitation followed by autoionisation. Orbitals of like energies are listed together. Atoms beyond Ne have that basis uncontracted, and SBKJC core potentials, after Huo and Kim (Chem. Phys. Lett. 319, 576). Ionisation from those cores is left out.", "on_G₀W₀'s_levels": "The same sum, on ωB97X-D3(BJ)'s orbitals in that basis, with their binding energies from PySCF's G₀W₀ (density-fitted, by analytic continuation), and with no level moved. Each estimates a band of the photoelectron spectrum, without spin–orbit coupling, though beyond about 20 eV a real band often breaks up into satellites. Levels that DFT puts deeper than 40 eV only keep DFT's energies, and are marked so. A level's make-up is Löwdin's, in the free atoms' orbitals. Each spin has levels of its own, which only roughly stand for the ion's multiplets.", "dipole_and_polarisability": "ωB97M-V without its VV10 term, in PySCF, with all electrons in x2c-TZVPPall and diffuse functions. The polarisability is the electronic part alone, from the dipole in small static fields."}, "checks_against_measurements": ["On 1 measured peak cross section of a transition metal's compound, BEB on Hartree–Fock's levels is off by 0.30 Å² (2.0%), but that is too few to judge. BEB on G₀W₀'s levels is off by 9.7%.", "The rates, and the cross sections away from the peak, aren't checked.", "On 23 measured first photoelectron bands of transition metals' compounds (mostly closed shells), G₀W₀ is off by a mean of 0.25 eV (2.6%) and at most 0.7 eV, which passes the limit of 5% that was set beforehand. Their deeper levels aren't checked.", "On 16 measured polarisabilities (of hydrides, halides, three metallocenes and OsO4), ωB97M-V is off by a mean of 0.31 Å³ (3.6%), which passes the limit of 6% that was set beforehand, as do its trends. It had no case like this one, so this counts as unchecked."], "doubts": ["Some of these results are doubtful; see the notes after them."], "vertical_ionisation_energy_eV": {"ωB97M-V": 11.03, "PBE0-D3(BJ)": 10.79, "r²SCAN-D4": 10.26, "B2GP-PLYP-D3(BJ)": 10.98, "CCSD(T)": 10.74}, "Hartree–Fock_orbitals_[binding_eV,kinetic_eV,electrons]": [[12.3, 31.3, 1], [12.6, 31.3, 1], [12.8, 23.9, 2], [13.0, 22.4, 1], [13.0, 30.5, 2], [13.1, 28.3, 1], [13.3, 22.8, 1], [14.1, 29.3, 1], [14.5, 31.8, 1], [14.8, 27.3, 1], [15.5, 82.3, 1, "moved to the ionisation energy"], [17.2, 96.9, 1], [17.6, 64.1, 1], [19.2, 77.0, 1], [20.2, 67.3, 1], [20.8, 170.3, 2], [21.4, 158.9, 1], [22.3, 158.4, 1], [29.4, 18.9, 1], [29.5, 16.3, 3], [34.4, 83.7, 1], [39.0, 89.0, 1], [65.3, 92.8, 2], [67.4, 90.9, 1], [78.4, 95.2, 3], [104.9, 50.7, 1], [115.3, 51.5, 1], [562.7, 794.5, 2]], "BEB_cross_section_Å²": {"12 eV": 0.0264, "15 eV": 0.916, "20 eV": 3.13, "30 eV": 6.26, "50 eV": 9.03, "70 eV": 9.73, "100 eV": 9.66, "200 eV": 7.96, "500 eV": 4.87, "1000 eV": 3.01}, "its_peak": {"eV": 80, "Å²": 9.79}, "BEB_rate_coefficient_for_Maxwellian_electrons_m³_per_s": {"kT = 2 eV": {"value": 1.2e-16, "with_the_methods'_highest_and_lowest_ionisation_energies": [1.2e-16, 1.3e-16]}, "kT = 3 eV": {"value": 1.3e-15, "with_the_methods'_highest_and_lowest_ionisation_energies": [1.3e-15, 1.4e-15]}, "kT = 5 eV": {"value": 1e-14, "with_the_methods'_highest_and_lowest_ionisation_energies": [1e-14, 1.1e-14]}, "kT = 10 eV": {"value": 6.1e-14, "with_the_methods'_highest_and_lowest_ionisation_energies": [6.1e-14, 6.2e-14]}}, "on_G₀W₀'s_levels": {"G₀W₀_levels_[binding_eV,kinetic_eV,electrons,make-up]": [[11.2, 96.7, 1, "42% O 2p, 35% Cl 3p"], [11.7, 52.2, 1, "89% Cl 3p"], [11.9, 32.3, 1, "87% Cl 3p"], [12.0, 27.6, 1, "93% Cl 3p"], [12.4, 45.0, 1, "73% Cl 3p"], [12.5, 29.1, 1, "89% Cl 3p"], [12.6, 24.7, 2, "94% Cl 3p"], [12.9, 44.9, 1, "64% Cl 3p, 28% O 2p"], [13.0, 57.4, 1, "67% Cl 3p, 20% Mn 3d"], [13.1, 31.5, 1, "78% Cl 3p"], [13.4, 34.3, 1, "82% Cl 3p"], [13.9, 72.1, 1, "78% O 2p, 21% Mn 3d"], [14.2, 32.4, 1, "80% Cl 3p"], [14.7, 151.6, 1, "88% Mn 3d"], [14.9, 70.6, 1, "65% O 2p, 25% Mn 3d"], [15.1, 87.6, 1, "69% O 2p, 22% Mn 3d"], [15.1, 125.1, 1, "64% Mn 3d, 20% Cl 3p"], [15.5, 105.5, 2, "53% Mn 3d, 27% O 2p"], [15.9, 130.3, 1, "69% Mn 3d, 29% O 2p"], [25.3, 16.7, 4, "92% Cl 3s"], [29.5, 86.9, 1, "85% O 2s"], [30.2, 87.8, 1, "87% O 2s"], [59.5, 92.9, 2, "100% Mn 3p", "DFT's"], [61.1, 91.7, 1, "97% Mn 3p", "DFT's"], [64.6, 94.3, 3, "99% Mn 3p", "DFT's"], [92.9, 50.6, 1, "98% Mn 3s", "DFT's"], [97.1, 51.2, 1, "98% Mn 3s", "DFT's"], [525.4, 793.9, 2, "100% O 1s", "DFT's"]], "BEB_cross_section_Å²": {"12 eV": 0.0315, "15 eV": 1.15, "20 eV": 3.69, "30 eV": 7.13, "50 eV": 10.2, "70 eV": 11.0, "100 eV": 10.9, "200 eV": 9.08, "500 eV": 5.57, "1000 eV": 3.45}, "its_peak": {"eV": 82, "Å²": 11.1}, "BEB_rate_coefficient_for_Maxwellian_electrons_m³_per_s": {"kT = 2 eV": 1.5e-16, "kT = 3 eV": 1.6e-15, "kT = 5 eV": 1.2e-14, "kT = 10 eV": 7e-14}, "agreement": "Its first level, at 11.21 eV, is 2% above ωB97M-V's vertical ionisation energy. Its peak is 13% above that on Hartree–Fock's levels, and its rate at kT = 3 eV is 22% above theirs."}, "in_ωB97M-V": {"dipole_moment_D": 0.07, "mean_polarisability_Å³": 9.49}, "atoms_in_ωB97X-D3(BJ)_Å": "Mn 0.000 0.000 0.000; O -0.367 0.604 -1.381; Cl -1.512 -0.031 1.480; Cl 1.973 -0.723 0.246", "notes_on_the_results": {"doubts": ["In the reference determinant of CCSD(T), MnOCl2 is a mixture of spins (⟨S²⟩ is 4.33, against 3.75 for a pure quartet), which makes CCSD(T) and B2GP-PLYP-D3(BJ) less sure.", "In ωB97M-V, MnOCl2⁺ at the neutral's structure is a mixture of spins (⟨S²⟩ is 2.48, against 2.00 for a pure triplet), and no energy is corrected for that."]}, "run_times": ["ωB97X-D3(BJ) relaxations of a neutral species, with its vibrations, and its single points in four functionals and with spin–orbit coupling, and its ions at that structure, its Hartree–Fock orbitals and its dipole in small fields, in PySCF (4 atoms): 1,253 s on 4 vCPUs (AMD EPYC).", "ωB97X-D3(BJ) single points of a neutral and its cation, with the neutral's Hartree–Fock orbitals and G0W0 levels, in PySCF (4 atoms): 88 s on 4 vCPUs (AMD EPYC)."]}